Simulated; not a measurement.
{"formula": "C8H20Cl4CuN2O4", "space_group": "P2_1/c", "property": "effective masses", "method": {"name": "r²SCAN+rVV10 without spin–orbit coupling or phonons, as the bare bands' conductivity masses, averaged over each edge's carriers at 300 K", "program": "The DFT code and BoltzTraP2 26.3.1"}, "notes": ["The layers lie in the bc plane.", "A carrier's mass is the harmonic mean over directions.", "The distance to the next band is the least at one k-point, among the states within 0.1 eV of the edge.", "A density-of-states mass is that of one band with both spins which would hold as many carriers.", "The moments are held in their order, which a real crystal may have lost at 300 K. Another order, even of nearly the same energy, can halve or double a heavy mass.", "Values are capped at 50 mₑ. A heavier mass is only rough, and the interpolation's noise can make it far too light.", "Coordinates of k are in the reciprocal axes of the conventional cell.", "The remaining notes are on the crystal's structure and ground state.", "r²SCAN binds monovalent Cu in halides too weakly against divalent Cu and the metal, by 0.3 to 0.5 eV for each Cu atom in our tests against measurement. So it makes the real CuCl, CuBr and CuI unstable, and halides with less Cu too stable.", "Without a U, the gap in r²SCAN+rVV10 of a compound with moments on an open d shell can be several times too narrow.", "r²SCAN+rVV10 can choose the wrong magnetic order, or give one to a crystal that really has none."], "caution": "Some of these results are doubtful; see the notes after them.", "structure": {"cell": {"a": 14.91, "b": 7.002, "c": 7.5, "beta": 89.51}, "sites": [["N", "4e", 0.1417, 0.0232, 0.4774], ["H", "4e", 0.1078, 0.504, 0.8614], ["H", "4e", 0.1085, 0.5487, 0.0788], ["H", "4e", 0.1376, 0.1688, 0.502], ["H", "4e", 0.2363, 0.6914, 0.9372], ["H", "4e", 0.2648, 0.0341, 0.344], ["H", "4e", 0.2514, 0.5457, 0.2453], ["H", "4e", 0.2887, 0.1669, 0.6469], ["H", "4e", 0.3814, 0.7216, 0.0976], ["H", "4e", 0.4207, -0.0047, 0.5119], ["H", "4e", 0.4525, 0.0729, 0.0998], ["Cu", "2a", 0, 0, 0], ["C", "4e", 0.2368, 0.5376, 0.9611], ["C", "4e", 0.2871, 0.0118, 0.6295], ["C", "4e", 0.3818, 0.5669, 0.1221], ["C", "4e", 0.4328, 0.5361, 0.2907], ["O", "4e", 0.3992, 0.0365, 0.9248], ["O", "4e", 0.4837, 0.0975, 0.2174], ["Cl", "4e", 0.0198, 0.7107, 0.2686], ["Cl", "4e", 0.1528, 0.0288, 0.0286]], "relaxed_in": "r²SCAN+rVV10", "starting_structure": "a measured one from the Crystallography Open Database"}, "values": {"electron_mass_mₑ": 4.1, "electron_masses_by_direction_mₑ": {"along c": 2.6, "along b": 2.9, "along a": "over 50"}, "electron_mass_within_layers_mₑ": 2.8, "electron_density_of_states_mass_mₑ": 7.9, "effective_density_of_conduction_states_at_300_K_per_cm3": 5.6e+20, "conduction_bottom_at": "zone-boundary point k = (0, 0, 0.5)", "distance_to_the_next_conduction_band_of_its_spin_eV": 0.0, "distance_to_the_conduction_bottom_of_the_other_spin_eV": 2.51, "hole_mass_mₑ": 2.7, "hole_masses_by_direction_mₑ": {"along c": 1.7, "along b": 1.9, "along a": "over 50"}, "hole_mass_within_layers_mₑ": 1.8, "hole_density_of_states_mass_mₑ": 2.0, "effective_density_of_valence_states_at_300_K_per_cm3": 6.9e+19, "valence_top_at": "zone-boundary point k = (0.5, 0, 0)", "distance_to_the_next_valence_band_of_its_spin_eV": 0.0, "distance_to_the_valence_top_of_the_other_spin_eV": 0.45}, "ground_state": {"method": "r²SCAN+rVV10", "program": "dft", "energy_above_hull_meV_per_atom": 95, "magnetic_order": "ferromagnetic", "kind_of_order_is_decided_in_this_method": false}, "notes_on_the_results": {"notes": ["Electrons, whose edge lies at the zone-boundary point k = (0, 0, 0.5): 2.64 mₑ along c, 2.87 along b and over 710 along a, with a harmonic mean of 4.12. Within the layers the mass runs from 2.64 mₑ along c to 2.87 along b, with a harmonic mean of 2.75. Their density-of-states mass, that of one band with both spins which would hold as many carriers as all their valleys do, is 7.91 mₑ. Two bands of one spin meet at the edge, to within 5 meV. The other spin's edge lies about 2.51 eV higher.", "Holes, whose edge lies at the zone-boundary point k = (0.5, 0, 0): 1.72 mₑ along c, 1.88 along b and over 820 along a, with a harmonic mean of 2.70. Within the layers the mass runs from 1.72 mₑ along c to 1.88 along b, with a harmonic mean of 1.80. Their density-of-states mass, that of one band with both spins which would hold as many carriers as all their valleys do, is 1.96 mₑ. At the edge's own wavevector, the next band of its spin lies 0.10 eV lower. Among the states within 0.1 eV of the edge, that vertical distance falls to zero. The other spin's edge lies about 0.45 eV lower.", "The gap of these bands, 1.10 eV, is well under HSE06's, 2.85, but HSE06 can overstate the gaps of such compounds, so either may be the nearer.", "The remaining notes are on the crystal's structure and ground state.", "Its volume ends 5% smaller than in the measured structure from which it began. The calculation leaves out thermal and zero-point expansion.", "The magnetic order is undecided, since the lowest states are too close to rank with confidence."], "on_the_method": {"known_error": "We have no test on magnets or on bands as narrow as its electrons', whose masses depend strongly on the functional, and whose real carriers often hop as small polarons."}}, "run_times": {"this_property": ["r²SCAN+rVV10 single point with band energies, 7 runs (78 atoms, 48 k-points, spin-polarised): from 44 s (bands at 1 k-point) to 15 min (bands at 168 k-points) on 16 vCPUs (Intel Xeon), summing to 32 min.", "BoltzTraP2, band interpolation and Boltzmann transport (78 atoms, 5 bands, 432 irreducible k-points): 8 s on 4 vCPUs (AMD EPYC).", "Together these used 8.6 vCPU-hours."]}}